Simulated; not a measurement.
{"formula": "Y3Mg3PdGe2", "space_group": "P-62m", "property": "electric field gradients and quadrupole couplings", "method": {"name": "r²SCAN", "program": "our DFT code", "known_error": "In our tests on 74 crystals, 83 quadrupole couplings of various elements lay typically 10% from the measured ones, and within 25% four times in five, though small ones can be far off."}, "notes": ["The gradients are for atoms at rest. Vzz is the tensor's principal value of largest size. A coupling is the size of eQVzz/h, for the isotope's tabulated quadrupole moment Q (Stone, IAEA, INDC(NDS)-0833, 2021).", "The gradient at Pd is what is left of large parts that cancel. In our repeats of gradients over 0.3 × 10²¹ V/m² that passed our other checks, our DFT code's and VASP's sizes differed by over a quarter at 3 of 36 sites of Pd and 12 of 55 of Pt."], "caution": "Some of these results are doubtful; see the notes after them.", "values": {"sites": {"Y": {"Vzz_1e21_V_per_m2": -2.27, "asymmetry": 0.32}, "Mg": {"Vzz_1e21_V_per_m2": 0.98, "asymmetry": 0.9, "Vzz_axis": "at right angles to c", "isotope": "25Mg", "quadrupole_coupling_size_MHz": 4.71, "highest_NQR_line_MHz": 1.27}, "Pd": {"Vzz_1e21_V_per_m2": 6.4, "asymmetry": 0.0, "isotope": "105Pd", "quadrupole_coupling_size_MHz": 102, "highest_NQR_line_MHz": 30.6}, "Ge": {"Vzz_1e21_V_per_m2": -4.76, "asymmetry": 0.0, "isotope": "73Ge", "quadrupole_coupling_size_MHz": 22.6, "highest_NQR_line_MHz": 3.76}}}, "structure": {"cell": {"a": 7.285, "c": 4.258}, "sites": [["Y", "3f", 0.4168, 0, 0], ["Mg", "3g", 0.7596, 0, 0.5], ["Pd", "1a", 0, 0, 0], ["Ge", "2d", "1/3", "2/3", 0.5]], "relaxed_in": "r²SCAN", "starting_structure": "a guess, made by putting other elements into another crystal's structure, and relaxing or resizing it with learned potentials"}, "ground_state": {"method": "r²SCAN", "program": "our DFT code", "energy_above_hull_meV_per_atom": 0, "magnetic_order": "none"}, "notes_on_the_results": {"notes": ["At Y, Pd and Ge, a coarser mesh of k-points may change the gradient by up to a quarter, or by 0.04 × 10²¹ V/m² where it is small.", "Where the asymmetry is near 1, Vzz's sign and axis say little."]}, "run_times": {"this_property": ["Our DFT code, r²SCAN single point with electric field gradients (9 atoms, 2,299 k-points): 14 s on 16 vCPUs (AMD EPYC).", "Our DFT code, r²SCAN single point with electric field gradients (9 atoms, 1,215 k-points): 32 s on 4 vCPUs (AMD EPYC).", "Together these used 5.9 vCPU-minutes."]}}